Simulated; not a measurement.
{"what": "Modifying a surface, as before an etch: added Cl, on bare Mo(100)", "coverage": "2 Cl atoms in the cell, which is 2.5 per nm², or 1/4 for each (1×1) cell of the unreconstructed face", "series": "The coverage changes, through 1, 2, 4, 6, 8, 12 and 16 in the cell.", "method": "Plane-wave PAW DFT in our DFT code, with a smooth cutoff centred on 570 eV, a shifted 4×4 mesh, a dipole correction, and Gaussian smearing of 0.2 eV, extrapolated to zero. Slabs and gases were relaxed in r²SCAN+rVV10. RPBE and rev-vdW-DF2 are single points on the r²SCAN+rVV10 structures and lattice, and of those only rev-vdW-DF2 has dispersion. The cell keeps the untreated lattice, so a modified layer can be strained. Energies have no zero-point, thermal or spin–orbit terms, and none is a barrier. Each slab's energy had a search for lower electronic states, spin-polarised ones included. Each gas is the lowest of a few shapes, in each functional's own lowest spin, which needn't be the measured ground state.", "starting_surface": "Mo₅₆, over 79.1 Å². The slab was cut from the bulk crystal, with 7 atomic layers. The lowest 2 are held at the bulk's places. It lacks any reconstruction that needs a larger cell or another number of atoms, which the real clean face can have.", "search": "Basin hopping with short anneals, on the learned potentials PET-MAD-XS and PET-MAD-S (1.6), which have no spin, tried 8,070 structures, with the added atoms on the surface, in its bonds and beneath it. The lowest structures with other added elements were also tried here, first on a learned potential. The surface's own atoms could move, but none was added or lost. A structure didn't count if a molecule had come off, if two like added atoms had bonded, if one lay among the held atoms, or if it stood over 6 Å above the starting top. DFT calculated 14 of them and relaxed 9, with PET-MAD-S choosing the optimiser's steps. The lowest in this cell needn't be the real surface's form, nor one that it can reach.", "known_errors": "This kind's check against measurements passed for structures, and missed for energies and levels. In r²SCAN+rVV10, 25 bond lengths of adatoms on metals, Si and Ge were off by a mean 1.3% (0.03 Å), and the commonest site was right in all 30 layers, though for I on Ni(100) the lowest structure was a rebuilt one, and not the measured overlayer. It overbound H, O, Cl and I on metals by a mean 12% of the bond to the free atom (0.41 eV in 14 cases, against a mark of 8%), and by 28% in the four with a halogen. On those 14, rev-vdW-DF2 erred by 12% and RPBE by 5%. They take the lowest calculated coverage, which can be below the measured one. In r²SCAN+rVV10, eight changes of a work function, ionisation energy or electron affinity were off by a mean 38% (0.51 eV, against a mark of 25%), and 11 of 12 measured signs were right. The largest error was 87% (2.6 eV), for O on diamond, where the search found a rebuilt layer that the real surface needn't have. Against nine measured enthalpies of reactions among main-group gases, the bare electronic energies were off by a mean 2% (0.16 eV) in r²SCAN+rVV10, 8% in RPBE, 5% in rev-vdW-DF2 and 2% in HSE06. Against four of tungsten's fluorides, which also lack spin–orbit coupling, r²SCAN+rVV10 overbound by a mean 7% (0.9 eV). Removal energies haven't been checked against measurements, and aren't etch rates. They can jump by several eV between coverages, with how well the hole heals. Of about 1,600 whose remaining atoms another calculation also reached, a fifth were over 10% lower with the rest in its lowest known form. RPBE's removal energies can be far below the others'. In one test each on Si, TiN and HfO₂, relaxing the slabs in RPBE at its own volume raised them by 1, 5 and 19% (up to 0.65 eV), which closed under a fifth of that difference. A second search, twice as hard and from another seed, ended over 0.05 eV a cell above or below the first in 3 of 78 plain overlayers, and in 33 of 76 rebuilt layers. Those 33 differed by a median 3% of the mean reaction energy (0.04 eV), and four by over 10%. On the same structures and one k-point, VASP differed from our DFT code by a mean 0.7% in both 173 reaction energies (0.01 eV) and 100 removal energies (0.03 eV). ", "doubts": ["Some of these results are doubtful; see the notes after them."], "lowest_structure_in_r²SCAN+rVV10": "The added atoms lie on the surface, and break none of its back bonds. These changes count from a shifted, turned or mirrored copy of the starting surface, which is nearer to this structure.", "reaction_energies_eV (negative is downhill)": [{"reaction": "1/2 Cl₂(g) → Cl(surface)", "mean_from_the_starting_surface": {"r²SCAN+rVV10": -3.48, "RPBE": -2.87, "rev-vdW-DF2": -3.19}, "methods_on_its_sign": "they agree", "mean_from_1_to_2_in_the_cell": {"r²SCAN+rVV10": -3.51, "RPBE": -2.88, "rev-vdW-DF2": -3.22}}, {"reaction": "Cl(g) → Cl(surface)", "mean_from_the_starting_surface": {"r²SCAN+rVV10": -4.79, "RPBE": -4.16, "rev-vdW-DF2": -4.6}, "methods_on_its_sign": "they agree"}, {"reaction": "HCl(g) → Cl(surface) + 1/2 H₂(g)", "mean_from_the_starting_surface": {"r²SCAN+rVV10": -2.52, "RPBE": -1.96, "rev-vdW-DF2": -2.33}, "methods_on_its_sign": "they agree"}], "taking_off_an_atom": {"about": "The energy to take one atom of the surface into the gas, alone or with ligands from within 5 Å. PET-MAD-S ranked up to 12 unlike atoms that have enough within that reach, mostly with only their own and the nearest others, and DFT relaxed what the easiest of those left behind. That had no further search, so each value is an upper bound on its reaction's energy in this cell. A lone atom was taken from a modified site. Bonds and moves are net changes, since a like atom can drop into the hole. Only these products were tried.", "from_this_surface": [{"leaves_as": "Mo(g)", "its_unpaired_electrons_in_r²SCAN+rVV10": 6, "energy_eV": {"r²SCAN+rVV10": 6.43, "RPBE": 5.93, "rev-vdW-DF2": 7.12}, "methods_on_the_sign": "they agree", "bonds_cut": {"Mo–Mo": 6, "Mo–Cl": 1}, "net_bonds_gained_by_the_rest": {"Mo–Cl": 1, "Mo–Mo": -1}, "atoms_tried": 1, "largest_move_of_the_rest_Å": 2.24, "doubts": ["Some of these results are doubtful; see the notes after them."], "notes_on_the_results": {"doubts": ["It's magnetic in r²SCAN+rVV10 (11.5 μB over all atoms) but hardly or not at all in RPBE, so that may be r²SCAN's known excess of magnetism."]}}], "from_the_starting_surface": [{"leaves_as": "Mo(g)", "its_unpaired_electrons_in_r²SCAN+rVV10": 6, "energy_eV": {"r²SCAN+rVV10": 6.42, "RPBE": 5.95, "rev-vdW-DF2": 7.12}, "methods_on_the_sign": "they agree", "bonds_cut": {"Mo–Mo": 6}, "atoms_tried": 3, "largest_move_of_the_rest_Å": 0.22, "doubts": ["Some of these results are doubtful; see the notes after them."], "notes_on_the_results": {"doubts": ["It's magnetic in r²SCAN+rVV10 (11.4 μB over all atoms) but hardly or not at all in RPBE, so that may be r²SCAN's known excess of magnetism."]}}]}, "the_modified_layer": {"about": "All in r²SCAN+rVV10, as means over each group. For the surface's own atoms, two numbers are the values before and after the modification. Bonds are judged by distance. A back bond joins two of the starting surface's atoms, other than H and terminal groups, and counts as broken once it's 25% longer or another atom has gone into it. ICOHP (more negative for a stronger covalent bond, and not a bond energy) and the bond order ICOBI come from our DFT code's own, still provisional projection, and compare only between bonds of the same elements. Bader's charges are left out where their basins are in doubt. Löwdin's depend on the projection, and show only trends.", "added_atoms": [{"atoms": "2 Cl, bonded to 2 Mo", "height_over_those_Å": 2.1, "Bader_charge_e": -0.64, "Löwdin_charge_e": -0.34, "Cl–Mo": {"length_Å": 2.487, "ICOHP_eV": -2.56, "ICOBI": 0.38}}], "lowest_and_highest_added_atom_over_the_starting_top_Å": [2.17, 2.17], "mean_distance_to_the_nearest_like_added_atom_Å": {"Cl": 4.45}, "the_surface's_atoms": [{"atoms": "4 Mo, bonded to 1 Cl of the added atoms", "rise_Å": 0.07, "Bader_charge_e": [-0.1, 0.23], "change_of_Löwdin_charge_e": 0.17, "back_bonds_an_atom": {"before": 6.0, "kept": 6.0}, "kept_back_bonds": {"to": "Mo", "length_Å": [2.713, 2.728], "ICOHP_eV": [-2.18, -2.1], "ICOBI": [0.605, 0.593]}}], "broken_back_bonds_in_the_cell": 0, "the_cell's_net_and_summed_absolute_moments_μB": {"before": [6.67, 10.8], "after": [-6.81, 11.0], "note": "9.1 of that last sum lies on the held atoms at the slab's back, and not in the modified layer."}}, "levels_eV": {"work_function_before_and_after": {"r²SCAN+rVV10": [4.15, 4.63], "RPBE": [3.91, 4.41], "rev-vdW-DF2": [4.36, 4.8]}, "its_change": {"r²SCAN+rVV10": 0.48, "RPBE": 0.51, "rev-vdW-DF2": 0.44}}, "other_structures": {"others_that_r²SCAN+rVV10_relaxed_to_within_0.01_to_0.2_eV_a_cell": 2, "some_with_other_sites_or_bonds (which needn't be the next lowest)": [{"r²SCAN+rVV10_energy_above_this_one_eV_a_cell": 0.15, "added_atoms": "1 Cl bonded to 2 Mo; 1 Cl bonded to 4 Mo. Broken bonds of the surface's own: 0."}]}, "structure": {"about": "Relaxed in r²SCAN+rVV10, in Cartesian Å, and without its 32 deepest atoms.", "cell": [[8.893, 0.0, 0.0], [0.0, 8.893, 0.0], [0.0, 0.0, 29.0]], "added": ["Cl 1.11 5.56 13.47", "Cl 5.56 5.56 13.47"], "others": ["Mo 2.15 4.71 11.37", "Mo 6.59 4.71 11.37", "Mo 4.52 6.41 11.37", "Mo 0.08 6.41 11.37", "Mo 0.01 1.96 11.30", "Mo 4.46 1.96 11.30", "Mo 6.65 0.26 11.30", "Mo 2.21 0.26 11.30", "Mo 2.23 2.26 9.86", "Mo 6.67 2.26 9.86", "Mo 8.89 8.86 9.86", "Mo 4.44 8.86 9.86", "Mo 4.45 4.45 9.85", "Mo 0.00 4.45 9.85", "Mo 2.22 6.67 9.85", "Mo 6.67 6.67 9.85", "Mo 4.45 2.22 8.27", "Mo 8.89 2.22 8.27", "Mo 2.22 0.00 8.27", "Mo 6.67 0.00 8.27", "Mo 2.23 4.45 8.26", "Mo 6.67 4.45 8.26", "Mo 8.89 6.67 8.26", "Mo 4.44 6.67 8.26"]}, "notes_on_the_results": {"doubts": ["It's magnetic in r²SCAN+rVV10 (11.0 μB over all atoms) but hardly or not at all in RPBE, so that may be r²SCAN's known excess of magnetism.", "Of the starting surface: It's magnetic in r²SCAN+rVV10 (10.8 μB over all atoms) but hardly or not at all in RPBE, so that may be r²SCAN's known excess of magnetism."]}, "run_times": ["r²SCAN+rVV10 relaxation of the starting surface in our DFT code, with other functionals' single points (56 atoms): 2,791 s on 32 vCPUs (AMD EPYC).", "r²SCAN+rVV10 relaxations of a gas in our DFT code, with other functionals' single points, 5 runs (1 to 2 atoms): 29 to 924 s each on 8 vCPUs (AMD EPYC).", "relaxations with the treatment undone, on the learned potential PET-MAD-S (1.6): 18 s on 32 vCPUs (AMD EPYC 9755).", "r²SCAN+rVV10 relaxations of the surfaces that products leave behind, in our DFT code, with other functionals' single points, 2 runs (55 to 57 atoms): 1,841 to 8,365 s each on 32 vCPUs (AMD EPYC, Intel Xeon).", "basin hopping on the learned potentials PET-MAD-XS and PET-MAD-S (1.6), 2 runs (58 atoms): 597 to 704 s each on 16 vCPUs (AMD EPYC).", "r²SCAN+rVV10 relaxations of a coverage's candidates in our DFT code, with other functionals' single points (58 atoms): 8,256 s on 32 vCPUs (AMD EPYC).", "relaxations with a learned potential, and not DFT, 2 runs (58 atoms): 2 s each on one shared H100."]}